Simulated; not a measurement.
{"formula": "NbGe2", "space_group": "P6_422", "property": "plasma frequency and Fermi velocity", "method": {"name": "r²SCAN", "program": "The DFT code and BoltzTraP2 26.3.1", "known_error": "In our tests on 28 metals, its plasma frequencies missed the measured ones by 13% in the median and were mostly too high, most of all in the magnets Fe and FeSn, at 1.7 and 2.6 times the measured."}, "notes": ["BoltzTraP2 interpolated the bands from 126 irreducible k-points. The sums over the Fermi surface are at 300 K, without spin–orbit coupling. The plasma frequency is Drude's, unscreened. All electrons are taken to have one mean free path λ, which isn't calculated. Correlations that make electrons heavier are left out."], "structure": {"cell": {"a": 4.979, "c": 6.776}, "sites": [["Nb", "3c", 0.5, 0, 0], ["Ge", "6i", 0.1633, 0.3266, 0]], "relaxed_in": "r²SCAN", "starting_structure": "a calculated one from the Alexandria database"}, "values": {"plasma_frequency_eV": 3.44, "rms_fermi_velocity_1e5_m_per_s": 3.81, "resistivity_times_mean_free_path_1e-16_ohm_m2": 17.8, "lowest_plasma_frequency_eV": 3.29, "highest_plasma_frequency_eV": 3.71, "resistivity_times_mean_free_path_along_best_axis_1e-16_ohm_m2": 17.6, "resistivity_times_mean_free_path_along_worst_axis_1e-16_ohm_m2": 18.1}, "ground_state": {"method": "r²SCAN", "program": "dft", "energy_above_hull_meV_per_atom": 0, "magnetic_order": "none"}, "notes_on_the_results": {"notes": ["The plasma frequency is 3.29 eV in the ab plane and 3.71 along c, with a root mean square of 3.44.", "The resistivity times λ is 17.6 × 10⁻¹⁶ Ω m² in the ab plane and 18.1 along c, with a harmonic mean of 17.8."]}, "run_times": {"this_property": ["r²SCAN single point with band energies, 2 runs (9 atoms, 384 k-points): 21 s (bands at 56 k-points) and 24 s (bands at 126 k-points) on 4 vCPUs.", "r²SCAN single point with band energies (9 atoms, 384 k-points, bands at 320 k-points): 21 s on 16 vCPUs (Intel Xeon).", "BoltzTraP2, band interpolation and Boltzmann transport, 2 runs (9 atoms): 5 s (4 bands, 56 irreducible k-points) and 5 s (3 bands, 126 irreducible k-points) on 4 vCPUs (AMD EPYC).", "Together these used 9.3 vCPU-minutes."]}}